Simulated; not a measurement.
{"formula": "SrCaSi3", "space_group": "Cmcm", "property": "optical response and colour of a metal", "method": {"name": "r²SCAN", "program": "dft", "known_error": "In our tests on 21 metals, its reflectance near 633 nm missed the measured one by 4 percentage points in the median, but by 19 to 28 in copper, TiN and AuAl₂, and in an earlier test by 38 in VN."}, "notes": ["The spectrum is that of independent particles, without local fields or spin–orbit coupling. The free electrons' damping isn't calculated, but taken as 0.1 eV. The transitions between bands are smeared by 0.1 eV, and their lifetimes, which would smooth peaks and dips, are left out.", "A reflectance is a flat surface's at normal incidence, and the colour is that of its mirror reflection in daylight. They and ε are means over polarisations. The film is free-standing and has that mean ε, and the sunlight is AM1.5G. The sphere is far smaller than the wavelength, and a value for a range is a mean over photon energy. The dip is the lowest clear local minimum from 390 to 750 nm, and its place is only rough.", "The lowest plasmon is taken as the first energy at which ε₁ rises through zero with an ε₂ under 2, or under 5 if that zero is sharp. The strongest peak of energy loss can lie far higher. Over 8 eV ε₁ often grazes zero, so the plasmon can be many eV wide, and another zero could have counted. Its energy hasn't been tested against measurement."], "structure": {"cell": {"a": 4.671, "b": 25.048, "c": 3.949}, "sites": [["Sr", "4c", 0, 0.0732, 0.25], ["Ca", "4c", 0, 0.7973, 0.25], ["Si", "4c", 0, 0.3789, 0.25], ["Si", "4c", 0, 0.4751, 0.25], ["Si", "4c", 0, 0.6755, 0.25]], "relaxed_in": "r²SCAN", "starting_structure": "a calculated one from the Alexandria database"}, "values": {"unscreened_plasma_energy_of_free_electrons_eV": 3.46, "least_unscreened_plasma_energy_over_polarisations_eV": 1.92, "polarisation_of_plasmon_and_onset": "along c", "lowest_plasmon_eV": 13.44, "interband_onset_eV": null, "reflectance_percent": {"450 nm": 36, "550 nm": 22, "633 nm": 32, "650 nm": 35}, "permittivity_at_633_nm": {"ε1": -0.42, "ε2": 4.9}, "dip_in_reflectance": {"wavelength_nm": 560, "reflectance_percent": 22}, "interband_ε2": {"0.5 eV": 40, "0.75 eV": 32, "1 eV": 26, "1.25 eV": 20, "1.5 eV": 12, "2 eV": 4.5, "3 eV": 13, "5 eV": 7.7}, "plasmonic_quality_−ε1/ε2_at_633_nm": 0.09, "colour_CIELAB": {"L*": 58, "a*": 12, "b*": -14, "C*": 19}, "sunlight_absorbed_by_an_opaque_piece_percent": 51, "daylight_through_a_10_nm_film_percent": 62, "width_of_hyperbolic_range_eV": 0.0, "absorption_of_a_small_sphere_in_water_um2_per_um3": {"400 to 700 nm": 14, "700 to 1350 nm": 12}, "mean_interband_ε2_from_800_to_2500_nm": 25}, "ground_state": {"method": "r²SCAN", "program": "dft", "energy_above_hull_meV_per_atom": 25, "magnetic_order": "none"}, "notes_on_the_results": {"notes": ["The free electrons' plasma energy is 3.46 eV (2.3 along a, 1.9 along b and 5.2 along c). The plasmon is given for light polarised along c, where the crystal conducts best. That polarisation's ε₁ first rises through zero at 1.92 eV, but with an ε₂ of 4.5 that is too damped to count as a plasmon. With such a loss a zero counts only if its width is under a fifth of its energy, and this one's width is 0.63 eV. The lowest zero that is sharp, or has little loss, is the plasmon at 13.44 eV.", "Up to 8 eV, the mean ε₂ of the transitions between bands has a local peak of 15 at 3.4 eV. For light polarised along c, the ε₂ of the transitions between bands is already over 1 at 0.3 eV, the lowest energy that is looked at, so no onset is given. A clear window, in which it stays under 1 just above the plasmon, is looked for only where the plasmon lies under 5 eV.", "At 633 nm, by axis, ε is 3.0 + 2.7i along a, −4.8 + 7.6i along b and 0.49 + 4.3i along c. Depending on the polarisation, it reflects 15% along a, 55% along b and 26% along c, a contrast of 40 points.", "Between 0.5 and 5 eV, a small sphere of it in water absorbs with its most prominent peak at 1.74 eV, where its cross-section for each volume is 23 μm² per μm³ and ε is −2.7 + 5.2i for the polarisation that absorbs most. By 5 eV that cross-section has risen further, to 67. The sphere's plasmon needs ε₁ near −3.5 and a small ε₂.", "From 3.43 eV to 4.97 eV, ε₁ is negative for one polarisation and positive for another, and that is the widest of several such stretches. But to count as hyperbolic it has to be larger in size than ε₂ in both, and no such range is 0.05 eV wide. Within that stretch it comes nearest at 4.24 eV, where ε is 4.1 + 9.5i along a, −5.2 + 12i along b and −4.4 + 12i along c."]}, "run_times": {"this_property": ["r²SCAN single point with independent-particle optics (10 atoms, 297 k-points, 119 bands, k·p interpolation between the k-points): 70 s on 4 vCPUs (AMD EPYC)."]}}